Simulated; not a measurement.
{"material": "Ti₅Ge₃ on O-terminated diamond(111)", "family": "contacts to diamond", "design": {"semiconductor": "diamond", "face": "(111)", "contact": "Ti5Ge3", "termination": "O"}, "name": "Ti₅Ge₃ on O-terminated diamond(111)", "semiconductor": "diamond", "semiconductor_face": "(111)", "contact": "Ti5Ge3", "contact_structure": "Mn₅Si₃ type", "contact_space_group": "P6_3/mcm", "spin": "none, so any magnetic order is left out", "terminating_element": "O", "segregated_element": null, "method": "Periodic cells of alternating semiconductor and contact, each with two interfaces and its own orientation of the contact, which takes the strain. The learned potential PET-MAD chose each cell's endings and arrangement. Our DFT code then relaxed all but the semiconductor's middle in r²SCAN (with that build's own PAW datasets, at 540 eV). That build's own runs of the bulk crystals set its energies and levels against tables of the crystals' lattices, energies of formation and HSE06 band edges. Those tables and the comparison with measurements were made beforehand, with older builds of our DFT code. A barrier joins r²SCAN's Fermi level to the bulk's HSE06 band edges through the electrostatic potential in that middle, with spin–orbit coupling in the valence edge. It and the interface energy are means of the cell's two interfaces. The interface energy is against the bulk semiconductor and the strained contact, whose strain energy is the learned potential's, at the chemical potentials given, which are in the middle of any range that is left free, and against the pure element for any added atoms. That with no reservoir has each cell at the potentials that favour it least, of those that the two crystals allow. A relaxation has settled once its forces are under 0.12 eV/Å and the next step promises under 0.03 eV, or once they are under 0.35 eV/Å and two steps have gained under 0.03 eV.", "check_against_measurements": {"summary": "This method failed its comparison with measurements on such contacts. Against published hole barriers of 38 contacts on bare or terminated diamond, it was 0.62 eV off (root mean square), and 0.31 eV too high on average. The difference between two contacts or terminations was 0.66 eV off, which ties with the 0.67 eV of predicting none. Compounds and interface energies are unchecked. That comparison came before terminated faces were made to keep their order, and a rerun of most of those cases was no better. The calculated gap is 5.30 eV, against a measured 5.47 (as quoted by Baumann and Nemanich, Journal of Applied Physics 83, 2072, 1998). So these values are this method's, and aren't known to be a real contact's.", "properties": {}}, "notes": ["with one cell, the barrier is that of the arrangement found, and another search could give a different one", "every interface is clean and at 0 K; the search lets the outer 3 to 4 Å of each crystal mix, which for a reactive metal can take up most or all of the contact, as that may be only 11 Å thick", "the search is short and can miss the lowest arrangement, and the barriers have no image lowering or band bending", "the k-mesh is shifted to leave out the zone's centre, so states at a band's very edge aren't sampled; a negative barrier means that the Fermi level lies in the band, and its size is rough", "VASP supplied the band edges' small steps from the k-mesh to the true extrema, and the spin–orbit shift", "each face has one terminating atom for each of its outer atoms, and the search favoured arrangements that keep that layer on it under the contact"], "electron_barrier_eV": 3.2, "hole_barrier_eV": 2.1, "hse06_band_gap_eV": 5.3, "interface_energy_J_per_m2": null, "interface_energy_with_no_reservoir_J_per_m2": null, "values_are": "means over the cells", "cells_without_a_result": 0, "barrier_standard_error_eV": 0.52, "barrier_standard_error_is": "from the 0.52 eV by which such a contact's cells usually scatter", "chemical_potentials_against_the_elements_eV": {"C": 0.0, "Ti": -0.61, "Ge": -1.01}, "cells": [{"contact_face": "(0001)", "contact_strains_percent": [0.1, 0.1], "area_angstrom2": 49.4, "formula": "C198Ge18O18Ti32", "electron_barrier_eV": 3.2, "hole_barrier_eV": 2.1, "interface_energy_J_per_m2": null, "k_mesh": [4, 4, 1], "largest_force_eV_per_angstrom": 0.188, "relaxation_settled": true, "thickest_mixed_layer_angstrom": 0.0, "contact_atoms": 50, "contact_atoms_over_3.6_angstrom_from_the_semiconductors": 40, "structure_from_the_learned_potential": {"lattice_angstrom": [[7.553, -0.0, 0.0], [-3.777, 6.541, 0.0], [2.34, -1.458, 42.225]], "species": ["Ti", "Ti", "Ge", "Ge", "Ge", "Ti", "Ti", "Ti", "Ti", "Ti", "O", "O", "O", "O", "O", "O", "O", "O", "O", "C", "C", "C", "C", "C", "C", "C", "C", "C", "C", "C", "C", "C", "C", "C", "C", "C", "C", "C", "C", "C", "C", "C", "C", "C", "C", "C", "C", "C", "C", "C", "C", "C", "C", "C", "C", "C", "C", "C", "C", "C", "C", "C", "C", "C", "C", "C", "C", "C", "C", "C", "C", "C", "C", "C", "C", "C", "C", "C", "C", "C", "C", "C", "C", "C", "C", "C", "C", "C", "C", "C", "C", "C", "C", "C", "C", "C", "C", "C", "C", "C", "C", "C", "C", "C", "C", "C", "C", "C", "C", "C", "C", "C", "C", "C", "C", "C", "C", "C", "C", "C", "C", "C", "C", "C", "C", "C", "C", "C", "C", "C", "C", "C", "C", "C", "C", "C", "C", "C", "C", "C", "C", "C", "C", "C", "C", "C", "C", "C", "C", "C", "C", "C", "C", "C", "C", "C", "C", "C", "C", "C", "C", "C", "C", "C", "C", "C", "C", "C", "C", "C", "C", "C", "C", "C", "C", "C", "C", "C", "C", "C", "C", "C", "C", "C", "C", "C", "C", "C", "C", "C", "C", "C", "C", "C", "C", "C", "C", "C", "C", "C", "C", "C", "C", "C", "C", "C", "C", "C", "C", "C", "C", "C", "C", "C", "C", "C", "C", "O", "O", "O", "O", "O", "O", "O", "O", "O", "Ti", "Ti", "Ti", "Ti", "Ti", "Ge", "Ge", "Ge", "Ti", "Ti", "Ge", "Ge", "Ge", "Ti", "Ti", "Ti", "Ti", "Ti", "Ge", "Ge", "Ti", "Ge", "Ti", "Ti", "Ti", "Ti", "Ge", "Ge", "Ge", "Ti", "Ti", "Ti", "Ti", "Ti", "Ge", "Ge", "Ti", "Ge", "Ti", "Ti"], "cartesian_positions_angstrom": [[1.399, 3.432, -15.791], [4.986, 1.361, -15.653], [0.004, 1.448, -14.688], [0.048, 5.442, -14.696], [3.795, 3.628, -14.627], [-2.438, 5.934, -13.305], [2.463, 6.027, -13.331], [-1.416, 3.314, -13.201], [1.386, 3.388, -13.071], [3.781, 0.986, -13.082], [-0.008, 4.266, -11.991], [-2.468, 4.4, -11.972], [2.501, 4.434, -11.962], [-3.764, 6.536, -11.963], [5.014, 0.053, -11.93], [2.545, 0.033, -11.931], [6.278, 2.142, -11.878], [3.773, 2.279, -11.863], [1.292, 2.105, -11.864], [0.001, 4.333, -10.564], [-2.506, 4.373, -10.559], [0.005, -0.004, -10.55], [2.514, 4.381, -10.55], [5.037, 0.011, -10.527], [2.528, 0.005, -10.523], [6.292, 2.173, -10.505], [3.776, 2.204, -10.486], [1.273, 2.165, -10.492], [-1.248, 5.084, -10.039], [3.779, 5.088, -10.034], [1.256, 5.088, -10.033], [0.006, 2.895, -10.0], [5.039, 2.921, -10.005], [2.518, 2.923, -9.995], [6.3, 0.729, -10.01], [1.265, 0.721, -10.008], [3.781, 0.731, -10.003], [-1.25, 5.087, -8.488], [1.258, 5.086, -8.482], [3.779, 5.088, -8.482], [0.003, 2.911, -8.466], [2.522, 2.918, -8.462], [1.262, 0.717, -8.475], [3.776, 0.726, -8.469], [5.044, 2.916, -8.47], [6.299, 0.723, -8.472], [0.006, 1.451, -7.96], [-2.512, 5.81, -7.965], [-1.255, 3.639, -7.96], [0.003, 5.813, -7.964], [2.519, 1.454, -7.959], [2.521, 5.814, -7.965], [5.036, 1.454, -7.963], [3.785, 3.64, -7.957], [1.261, 3.637, -7.952], [-0.001, 1.455, -6.42], [-1.259, 3.645, -6.419], [-2.519, 5.813, -6.42], [2.517, 1.458, -6.417], [-0.001, 5.817, -6.421], [3.772, 3.644, -6.415], [5.031, 1.453, -6.422], [1.256, 3.638, -6.414], [2.515, 5.818, -6.421], [-0.001, 0.0, -5.907], [2.517, 0.0, -5.905], [5.032, 0.002, -5.912], [0.001, 4.366, -5.904], [-1.264, 2.186, -5.914], [1.257, 2.185, -5.904], [2.512, 4.368, -5.904], [-2.52, 4.364, -5.903], [3.778, 2.187, -5.906], [7.55, 0.007, -4.366], [-1.26, 6.549, -4.363], [-0.002, 4.364, -4.366], [5.031, 0.009, -4.374], [2.515, 4.367, -4.364], [6.295, 2.188, -4.372], [1.257, 2.189, -4.364], [5.032, 4.363, -4.368], [3.778, 2.19, -4.368], [5.037, 2.911, -3.852], [3.775, 5.094, -3.854], [6.29, 0.735, -3.858], [-0.002, 2.914, -3.852], [-1.26, 5.095, -3.859], [1.258, 0.732, -3.858], [2.519, 2.914, -3.853], [1.254, 5.097, -3.856], [3.775, 0.735, -3.855], [5.036, 2.907, -2.313], [3.777, 5.088, -2.313], [6.294, 0.727, -2.313], [0.0, 2.907, -2.313], [-1.259, 5.088, -2.313], [1.259, 0.727, -2.313], [2.518, 2.907, -2.313], [1.259, 5.088, -2.313], [3.777, 0.727, -2.313], [-1.259, 3.634, -1.799], [-2.518, 5.814, -1.799], [0.0, 1.454, -1.799], [1.259, 3.634, -1.799], [-0.0, 5.814, -1.799], [2.518, 1.454, -1.799], [3.777, 3.634, -1.799], [2.518, 5.814, -1.799], [5.036, 1.454, -1.799], [-1.259, 3.634, -0.257], [-2.518, 5.814, -0.257], [0.0, 1.454, -0.257], [1.259, 3.634, -0.257], [-0.0, 5.814, -0.257], [2.518, 1.454, -0.257], [3.777, 3.634, -0.257], [2.518, 5.814, -0.257], [5.036, 1.454, -0.257], [0.0, 4.361, 0.257], [-1.259, 6.541, 0.257], [1.259, 2.18, 0.257], [2.518, 4.361, 0.257], [1.259, 6.541, 0.257], [3.777, 2.18, 0.257], [5.036, 4.361, 0.257], [0.0, 0.0, 0.257], [-1.259, 2.18, 0.257], [0.0, 4.361, 1.799], [-1.259, 6.541, 1.799], [1.259, 2.18, 1.799], [2.518, 4.361, 1.799], [1.259, 6.541, 1.799], [3.777, 2.18, 1.799], [5.036, 4.361, 1.799], [0.0, 0.0, 1.799], [-1.259, 2.18, 1.799], [1.259, 5.088, 2.313], [3.777, 0.727, 2.313], [2.518, 2.907, 2.313], [3.777, 5.088, 2.313], [6.294, 0.727, 2.313], [5.036, 2.907, 2.313], [-1.259, 5.088, 2.313], [1.259, 0.727, 2.313], [-0.0, 2.907, 2.313], [1.258, 5.087, 3.854], [3.777, 0.726, 3.856], [2.517, 2.908, 3.856], [3.779, 5.088, 3.855], [6.294, 0.728, 3.856], [5.036, 2.908, 3.854], [-1.257, 5.088, 3.853], [1.259, 0.727, 3.856], [0.0, 2.906, 3.854], [-2.515, 5.814, 4.367], [5.035, 1.454, 4.367], [3.777, 3.634, 4.364], [-0.0, 5.814, 4.367], [2.519, 1.454, 4.365], [0.0, 1.454, 4.368], [-1.258, 3.634, 4.366], [1.259, 3.634, 4.369], [2.518, 5.814, 4.367], [-2.518, 5.815, 5.904], [-0.0, 1.457, 5.905], [2.519, 1.456, 5.905], [-1.256, 3.635, 5.906], [5.038, 1.452, 5.905], [3.775, 3.638, 5.903], [2.52, 5.816, 5.906], [1.259, 3.632, 5.908], [-0.004, 5.817, 5.907], [-3.776, 6.546, 6.417], [1.26, 2.18, 6.42], [3.779, 2.182, 6.419], [-1.258, 2.179, 6.417], [5.038, 4.362, 6.418], [1.258, 6.54, 6.418], [2.517, 4.361, 6.42], [2.515, -0.0, 6.422], [-0.001, 4.362, 6.421], [-0.001, 0.005, 7.958], [3.781, 2.177, 7.962], [-2.513, 4.365, 7.959], [5.032, 0.001, 7.956], [6.296, 2.18, 7.957], [1.259, 2.185, 7.963], [2.518, 4.364, 7.959], [-0.002, 4.356, 7.964], [2.512, -0.002, 7.969], [3.784, 5.094, 8.469], [1.25, 5.086, 8.466], [5.045, 2.912, 8.47], [6.291, 0.728, 8.469], [2.522, 2.91, 8.471], [3.771, 0.718, 8.476], [-1.256, 5.084, 8.485], [-0.001, 2.901, 8.483], [1.253, 0.735, 8.483], [3.784, 5.096, 10.001], [1.25, 5.081, 10.0], [5.047, 2.911, 10.004], [2.527, 2.912, 10.003], [6.282, 0.724, 10.001], [3.772, 0.723, 10.012], [-1.254, 5.087, 10.035], [-0.004, 2.9, 10.034], [1.256, 0.735, 10.036], [2.502, 5.8, 10.484], [3.799, 3.648, 10.493], [5.023, 1.454, 10.507], [2.524, 1.465, 10.527], [1.266, 3.629, 10.525], [-2.501, 5.828, 10.545], [-0.002, 5.811, 10.557], [-1.246, 3.633, 10.563], [-0.027, 1.444, 10.562], [2.459, 5.766, 11.858], [3.854, 3.684, 11.872], [4.984, 1.454, 11.881], [2.538, 1.5, 11.934], [1.288, 3.629, 11.934], [-2.474, 5.867, 11.96], [-0.005, 5.8, 11.968], [-1.212, 3.617, 11.977], [-0.095, 1.412, 11.992], [3.613, 6.304, 13.071], [2.731, 3.038, 13.082], [5.936, 2.162, 13.196], [2.658, 0.147, 13.322], [0.14, 4.353, 13.321], [5.02, 4.343, 14.636], [0.948, 1.95, 14.702], [1.237, 6.544, 14.693], [3.658, 2.176, 15.663], [3.655, 6.323, 15.799], [2.86, 4.225, 17.251], [2.189, 0.286, 17.14], [5.954, 1.664, 17.186], [0.825, 5.852, 17.252], [0.814, 2.635, 17.301], [-1.954, 4.238, 17.291], [3.687, 6.422, 18.48], [3.672, 2.043, 18.463], [5.156, 0.254, 19.784], [1.383, 1.666, 19.803], [1.777, 4.23, 19.822], [4.493, 4.226, 19.808], [-1.04, 2.598, 19.823], [-1.042, 5.864, 19.793], [3.676, 2.042, 21.116], [3.672, 6.41, 21.117], [2.856, 4.228, 22.428], [2.191, 0.245, 22.432], [5.97, 1.659, 22.433], [0.834, 5.851, 22.398], [0.839, 2.592, 22.421], [-1.992, 4.226, 22.446], [3.681, 6.395, 23.774], [3.664, 2.055, 23.755], [5.153, 0.236, 24.976], [1.366, 1.641, 25.049], [1.74, 4.213, 24.932], [4.457, 4.231, 25.1], [-1.041, 2.611, 24.946], [-1.052, 5.833, 24.975]]}, "structure_relaxed_in_r2scan": {"lattice_angstrom": [[7.553, 0.0, 0.0], [-3.777, 6.541, 0.0], [2.381, -1.364, 42.234]], "species": ["Ti", "Ti", "Ge", "Ge", "Ge", "Ti", "Ti", "Ti", "Ti", "Ti", "O", "O", "O", "O", "O", "O", "O", "O", "O", "C", "C", "C", "C", "C", "C", "C", "C", "C", "C", "C", "C", "C", "C", "C", "C", "C", "C", "C", "C", "C", "C", "C", "C", "C", "C", "C", "C", "C", "C", "C", "C", "C", "C", "C", "C", "C", "C", "C", "C", "C", "C", "C", "C", "C", "C", "C", "C", "C", "C", "C", "C", "C", "C", "C", "C", "C", "C", "C", "C", "C", "C", "C", "C", "C", "C", "C", "C", "C", "C", "C", "C", "C", "C", "C", "C", "C", "C", "C", "C", "C", "C", "C", "C", "C", "C", "C", "C", "C", "C", "C", "C", "C", "C", "C", "C", "C", "C", "C", "C", "C", "C", "C", "C", "C", "C", "C", "C", "C", "C", "C", "C", "C", "C", "C", "C", "C", "C", "C", "C", "C", "C", "C", "C", "C", "C", "C", "C", "C", "C", "C", "C", "C", "C", "C", "C", "C", "C", "C", "C", "C", "C", "C", "C", "C", "C", "C", "C", "C", "C", "C", "C", "C", "C", "C", "C", "C", "C", "C", "C", "C", "C", "C", "C", "C", "C", "C", "C", "C", "C", "C", "C", "C", "C", "C", "C", "C", "C", "C", "C", "C", "C", "C", "C", "C", "C", "C", "C", "C", "C", "C", "C", "C", "C", "C", "C", "C", "C", "O", "O", "O", "O", "O", "O", "O", "O", "O", "Ti", "Ti", "Ti", "Ti", "Ti", "Ge", "Ge", "Ge", "Ti", "Ti", "Ge", "Ge", "Ge", "Ti", "Ti", "Ti", "Ti", "Ti", "Ge", "Ge", "Ti", "Ge", "Ti", "Ti", "Ti", "Ti", "Ge", "Ge", "Ge", "Ti", "Ti", "Ti", "Ti", "Ti", "Ge", "Ge", "Ti", "Ge", "Ti", "Ti"], "cartesian_positions_angstrom": [[1.312, 3.421, -15.787], [5.001, 1.323, -15.71], [0.017, 1.351, -14.737], [-0.02, 5.454, -14.735], [3.793, 3.647, -14.671], [-2.449, 5.906, -13.264], [2.46, 6.065, -13.372], [-1.467, 3.268, -13.266], [1.378, 3.4, -13.047], [3.78, 0.933, -13.109], [-0.004, 4.278, -11.993], [-2.499, 4.383, -11.974], [2.512, 4.415, -11.961], [-3.773, 6.551, -11.944], [5.009, 0.034, -11.936], [2.544, 0.02, -11.923], [6.286, 2.141, -11.887], [3.77, 2.258, -11.888], [1.273, 2.104, -11.862], [-0.003, 4.334, -10.577], [-2.507, 4.368, -10.568], [-0.002, -0.005, -10.553], [2.514, 4.38, -10.555], [5.029, 0.01, -10.537], [2.525, 0.01, -10.525], [6.293, 2.174, -10.521], [3.776, 2.202, -10.516], [1.261, 2.164, -10.496], [-1.252, 5.086, -10.043], [3.78, 5.088, -10.04], [1.25, 5.087, -10.046], [-0.0, 2.901, -10.009], [5.04, 2.916, -10.015], [2.515, 2.918, -10.01], [6.292, 0.722, -10.021], [1.258, 0.718, -10.007], [3.779, 0.738, -10.01], [-1.256, 5.08, -8.486], [1.254, 5.084, -8.49], [3.779, 5.084, -8.487], [0.0, 2.905, -8.475], [2.516, 2.912, -8.474], [1.258, 0.718, -8.473], [3.778, 0.727, -8.475], [5.038, 2.915, -8.475], [6.296, 0.72, -8.48], [-0.001, 1.449, -7.962], [-2.516, 5.81, -7.965], [-1.256, 3.632, -7.96], [-0.001, 5.811, -7.97], [2.518, 1.452, -7.962], [2.517, 5.809, -7.971], [5.038, 1.454, -7.967], [3.776, 3.635, -7.962], [1.257, 3.635, -7.964], [0.001, 1.453, -6.423], [-1.259, 3.634, -6.42], [-2.518, 5.813, -6.422], [2.514, 1.454, -6.422], [0.0, 5.812, -6.427], [3.778, 3.635, -6.422], [5.037, 1.456, -6.426], [1.257, 3.636, -6.424], [2.516, 5.811, -6.426], [-0.003, -0.001, -5.91], [2.519, -0.001, -5.91], [5.034, 0.001, -5.912], [-0.001, 4.361, -5.907], [-1.258, 2.179, -5.908], [1.257, 2.183, -5.906], [2.517, 4.359, -5.908], [-2.517, 4.361, -5.907], [3.775, 2.179, -5.91], [7.551, 0.001, -4.367], [-1.261, 6.541, -4.368], [0.0, 4.363, -4.366], [5.034, 0.0, -4.369], [2.516, 4.363, -4.368], [6.293, 2.18, -4.368], [1.256, 2.183, -4.365], [5.034, 4.363, -4.366], [3.776, 2.182, -4.368], [5.035, 2.909, -3.854], [3.774, 5.089, -3.853], [6.292, 0.727, -3.854], [-0.004, 2.909, -3.853], [-1.259, 5.088, -3.853], [1.257, 0.728, -3.854], [2.517, 2.91, -3.854], [1.258, 5.09, -3.853], [3.775, 0.728, -3.855], [5.036, 2.907, -2.313], [3.777, 5.088, -2.313], [6.294, 0.727, -2.313], [0.0, 2.907, -2.313], [-1.259, 5.088, -2.313], [1.259, 0.727, -2.313], [2.518, 2.907, -2.313], [1.259, 5.088, -2.313], [3.777, 0.727, -2.313], [-1.259, 3.634, -1.799], [-2.518, 5.814, -1.799], [0.0, 1.454, -1.799], [1.259, 3.634, -1.799], [0.0, 5.814, -1.799], [2.518, 1.454, -1.799], [3.777, 3.634, -1.799], [2.518, 5.814, -1.799], [5.036, 1.454, -1.799], [-1.259, 3.634, -0.257], [-2.518, 5.814, -0.257], [0.0, 1.454, -0.257], [1.259, 3.634, -0.257], [0.0, 5.814, -0.257], [2.518, 1.454, -0.257], [3.777, 3.634, -0.257], [2.518, 5.814, -0.257], [5.036, 1.454, -0.257], [0.0, 4.361, 0.257], [-1.259, 6.541, 0.257], [1.259, 2.18, 0.257], [2.518, 4.361, 0.257], [1.259, 6.541, 0.257], [3.777, 2.18, 0.257], [5.036, 4.361, 0.257], [0.0, 0.0, 0.257], [-1.259, 2.18, 0.257], [0.0, 4.361, 1.799], [-1.259, 6.541, 1.799], [1.259, 2.18, 1.799], [2.518, 4.361, 1.799], [1.259, 6.541, 1.799], [3.777, 2.18, 1.799], [5.036, 4.361, 1.799], [0.0, 0.0, 1.799], [-1.259, 2.18, 1.799], [1.259, 5.088, 2.313], [3.777, 0.727, 2.313], [2.518, 2.907, 2.313], [3.777, 5.088, 2.313], [6.294, 0.727, 2.313], [5.036, 2.907, 2.313], [-1.259, 5.088, 2.313], [1.259, 0.727, 2.313], [0.0, 2.907, 2.313], [1.259, 5.087, 3.854], [3.778, 0.727, 3.855], [2.519, 2.906, 3.856], [3.777, 5.087, 3.854], [6.295, 0.726, 3.853], [5.034, 2.906, 3.854], [-1.259, 5.087, 3.853], [1.259, 0.726, 3.854], [0.002, 2.908, 3.853], [-2.517, 5.814, 4.367], [5.037, 1.453, 4.368], [3.777, 3.634, 4.37], [-0.001, 5.814, 4.367], [2.518, 1.452, 4.369], [0.0, 1.454, 4.364], [-1.259, 3.633, 4.364], [1.26, 3.634, 4.369], [2.518, 5.814, 4.366], [-2.518, 5.815, 5.908], [0.002, 1.452, 5.905], [2.517, 1.454, 5.912], [-1.262, 3.632, 5.904], [5.036, 1.455, 5.909], [3.778, 3.632, 5.912], [2.518, 5.814, 5.907], [1.262, 3.634, 5.911], [0.001, 5.814, 5.909], [-3.776, 6.542, 6.422], [1.257, 2.18, 6.426], [3.778, 2.179, 6.428], [-1.255, 2.18, 6.421], [5.037, 4.362, 6.423], [1.259, 6.542, 6.422], [2.52, 4.362, 6.426], [2.516, -0.001, 6.423], [-0.004, 4.356, 6.418], [0.004, 0.004, 7.962], [3.783, 2.181, 7.969], [-2.516, 4.363, 7.963], [5.033, 0.0, 7.962], [6.297, 2.177, 7.961], [1.256, 2.18, 7.97], [2.519, 4.36, 7.966], [-0.0, 4.356, 7.961], [2.514, -0.004, 7.968], [3.782, 5.094, 8.474], [1.252, 5.085, 8.47], [5.048, 2.911, 8.479], [6.296, 0.726, 8.474], [2.52, 2.905, 8.474], [3.771, 0.723, 8.477], [-1.256, 5.082, 8.484], [-0.003, 2.903, 8.487], [1.257, 0.731, 8.49], [3.784, 5.093, 10.009], [1.251, 5.082, 10.004], [5.048, 2.909, 10.019], [2.527, 2.912, 10.01], [6.288, 0.725, 10.009], [3.773, 0.723, 10.018], [-1.256, 5.084, 10.037], [0.001, 2.897, 10.044], [1.256, 0.732, 10.046], [2.502, 5.804, 10.493], [3.795, 3.645, 10.516], [5.026, 1.452, 10.525], [2.526, 1.464, 10.534], [1.269, 3.632, 10.527], [-2.502, 5.826, 10.552], [-0.004, 5.812, 10.552], [-1.244, 3.63, 10.571], [-0.024, 1.439, 10.578], [2.454, 5.766, 11.859], [3.841, 3.682, 11.887], [4.996, 1.448, 11.892], [2.538, 1.49, 11.935], [1.29, 3.616, 11.923], [-2.472, 5.844, 11.958], [0.011, 5.812, 11.944], [-1.228, 3.626, 11.977], [-0.071, 1.409, 11.996], [3.634, 6.3, 13.047], [2.708, 2.998, 13.108], [5.902, 2.164, 13.263], [2.705, 0.167, 13.367], [0.125, 4.34, 13.27], [5.083, 4.348, 14.67], [0.946, 2.01, 14.732], [1.18, 6.475, 14.733], [3.651, 2.154, 15.712], [3.623, 6.391, 15.784], [2.807, 4.264, 17.246], [2.165, 0.296, 17.173], [5.912, 1.707, 17.192], [0.779, 5.868, 17.274], [0.781, 2.656, 17.301], [-2.016, 4.276, 17.306], [3.644, 6.454, 18.455], [3.626, 2.076, 18.459], [5.119, 0.297, 19.798], [1.331, 1.71, 19.806], [1.75, 4.267, 19.849], [4.454, 4.265, 19.805], [-1.077, 2.653, 19.842], [-1.088, 5.905, 19.852], [3.63, 2.091, 21.117], [3.645, 6.446, 21.11], [2.815, 4.276, 22.428], [2.163, 0.29, 22.432], [5.933, 1.701, 22.429], [0.795, 5.89, 22.383], [0.808, 2.634, 22.38], [-2.033, 4.274, 22.385], [3.648, 6.442, 23.773], [3.633, 2.093, 23.772], [5.125, 0.284, 24.995], [1.329, 1.699, 25.032], [1.714, 4.256, 24.937], [4.447, 4.277, 25.05], [-1.062, 2.681, 24.937], [-1.075, 5.889, 24.945]]}}], "notes_on_the_results": {"why_null": "Values of interface_energy_J_per_m2 and interface_energy_with_no_reservoir_J_per_m2 that aren't known to be sound are left out.", "notes": ["the search could add or remove atoms at the chemical potentials given, as if from a reservoir"]}, "run_times": ["structure search with the learned potential PET-MAD (266 atoms): 1,446 s on 16 vCPUs (Intel Xeon).", "r²SCAN relaxation of a contact's cell in our DFT code (266 atoms): 1,212 s on 16 vCPUs (Intel Xeon).", "r²SCAN single point of a contact's cell in our DFT code (266 atoms): 73 s on 32 vCPUs (AMD EPYC).", "r²SCAN single point of the bulk semiconductor in our DFT code (2 atoms): 3 s on 16 vCPUs (AMD EPYC).", "r²SCAN single points of the bulk references in our DFT code, 5 runs (2 to 16 atoms): 3 to 10 s each on 8 vCPUs (AMD EPYC, Intel Xeon)."]}